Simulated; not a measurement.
{"formula": "Ni5(SeO3)4Br2", "space_group": "P-1", "property": "magnetic ground state among collinear orders", "method": {"name": "r²SCAN+U (U = 2.4 eV on Ni)", "program": "dft", "known_error": "On oxides and halides with a U in our tests, it told rightly whether a magnet has a net moment or is an antiferromagnet in 158 of 184, missed measured ordered moments by 0.3 μB on average, and gave an order to 10 of 11 that really have none. Its competing phases and elements may have used any of our builds. Put on one zero, their energies agreed within 0.13 meV per atom in nine of ten, but about one magnetic run in fifty ended in another state."}, "notes": ["The moments are spins alone, and a site's is that within a sphere whose radius is about 0.4 of its atom's shortest bond.", "A label such as Ni1 counts that element's sites, in the structure's order.", "In our tests on oxides of divalent Mn or Ni, the gap in r²SCAN with a U was mostly too narrow, by up to 1.8 eV."], "caution": "Some of these results are doubtful; see the notes after them.", "structure": {"cell": {"a": 6.451, "b": 7.652, "c": 7.696, "alpha": 68.07, "beta": 74.02, "gamma": 81.64}, "sites": [["Ni", "1a", 0, 0, 0], ["Ni", "2i", 0.1314, 0.6913, 0.4173], ["Ni", "2i", 0.3232, 0.8748, 0.6474], ["Se", "2i", 0.206, 0.1652, 0.23], ["Se", "2i", 0.3401, 0.3058, 0.6888], ["Br", "2i", 0.2014, 0.6649, 0.0228], ["O", "2i", 0.0413, 0.7991, 0.63], ["O", "2i", 0.1633, 0.4049, 0.5438], ["O", "2i", 0.1598, 0.9596, 0.2097], ["O", "2i", 0.2657, 0.0775, 0.7826], ["O", "2i", 0.3595, 0.0934, 0.3934], ["O", "2i", 0.4223, 0.7006, 0.4773]], "relaxed_in": "r²SCAN+U (U = 2.4 eV on Ni)", "starting_structure": "a measured one from the Crystallography Open Database"}, "values": {"magnetic_order": "antiferromagnetic", "kind_of_order_is_decided_in_this_method": true, "net_moment_μB_per_formula_unit": 0.0, "site_moments_μB": {"Ni1": [1.67, -1.67], "Ni2": [1.69, -1.69], "Ni3": [1.69, -1.69], "Br": [0.06, -0.06], "O4": [0.06, -0.06]}, "list_of_orders": [{"order": "the ground state's order (spins opposed in all of the Ni3–Ni3 pairs at 3.03 Å, all of the Ni2–Ni3 pairs at 3.19 Å, all of the Ni2–Ni2 pairs at 3.25 Å, none of the Ni1–Ni3 pairs at 3.30 Å and all of the Ni2–Ni3 pairs at 5.37 Å)", "energy_meV_per_magnetic_atom": -9.0}, {"order": "spins opposed in all of the Ni3–Ni3 pairs at 3.03 Å, all of the Ni2–Ni3 pairs at 3.19 Å, all of the Ni2–Ni2 pairs at 3.25 Å, all of the Ni1–Ni3 pairs at 3.30 Å and all of the Ni2–Ni3 pairs at 5.37 Å", "energy_meV_per_magnetic_atom": -8.2}, {"order": "spins opposed in all of the Ni3–Ni3 pairs at 3.03 Å, all of the Ni2–Ni3 pairs at 3.19 Å, none of the Ni2–Ni2 pairs at 3.25 Å, none of the Ni1–Ni3 pairs at 3.30 Å and all of the Ni2–Ni3 pairs at 5.37 Å", "energy_meV_per_magnetic_atom": -8.0}, {"order": "parallel spins", "energy_meV_per_magnetic_atom": 0}]}, "ground_state": {"method": "r²SCAN+U", "program": "dft", "energy_above_hull_meV_per_atom": 0}, "notes_on_the_results": {"notes": ["By their coarse meshes of k-points, the list's energies can be several meV off.", "Spins are opposed in all of the Ni3–Ni3 pairs at 3.03 Å and in all of the Ni2–Ni3 pairs at 3.19 Å. The pairs that Br bridges at over 140° are Ni–Br–Ni at 5.37 Å (141°), all opposed.", "This is the lowest state found from 39 collinear starts. The list's distances and energies, per Ni, are from rougher runs with fewer k-points, on the structure relaxed from parallel spins. With the full k-points, and relaxed only where that promised a gain, this state lies 9.0 meV per Ni below parallel spins. Relaxing this order promised next to no gain, so its structure is the one to which the parallel start relaxed. The list leaves out further states, from −7.9 up.", "The electrons with a U may settle in several states, and this is the lowest that a search found in this cell."]}}